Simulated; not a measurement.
{"formula": "Rb2SnTe3", "space_group": "P-1", "property": "band gap", "method": {"name": "HSE06, without phonons or spin–orbit coupling, but for the values that name the coupling", "program": "dft", "known_error": "In our tests on 150 semiconductors to which it gave 1 to 4 eV, HSE06 missed the measured gap by 0.3 eV on average, and was up to about 1 eV too narrow in ionic ones."}, "notes": ["HSE06's band edges were sought on its k-mesh, at points where the ground state's bands lie at or near their edges, and where its own levels pointed to a narrower gap. So a place that symmetry doesn't fix is usually taken from those bands, and is only rough.", "The change that spin–orbit coupling makes to the gap is from HSE06 made self-consistent with it.", "In our tests on 16 gaps under 4 eV, HSE06 with the coupling was 0.2 eV narrower than measured on average, and it can be 1 eV narrower in an ionic crystal.", "Coordinates of k are in the reciprocal axes of the conventional cell."], "caution": "The crystal's structure or ground state is in some doubt; see the notes after the results.", "structure": {"cell": {"a": 7.478, "b": 8.1, "c": 9.595, "alpha": 74.25, "beta": 74.85, "gamma": 67.88}, "sites": [["Rb", "2i", 0.1191, 0.2042, 0.1014], ["Rb", "2i", 0.3691, 0.5195, 0.3194], ["Sn", "2i", 0.351, 0.0615, 0.6883], ["Te", "2i", 0.1448, 0.4103, 0.7091], ["Te", "2i", 0.2675, 0.9496, 0.4616], ["Te", "2i", 0.3638, 0.7973, 0.9325]], "relaxed_in": "r²SCAN+rVV10", "starting_structure": "a calculated one from the Alexandria database"}, "values": {"band_gap_eV": 1.78, "gap_type": "indirect", "valence_top_at": "Γ", "conduction_bottom_at": "near k = (0.28, 0.45, −0.01)", "least_direct_gap_eV": 2.0, "least_direct_gap_at": "zone-boundary point k = (0, 0.5, 0)", "band_gap_with_spin_orbit_eV": 1.61, "least_direct_gap_with_spin_orbit_eV": 1.91}, "ground_state": {"method": "r²SCAN+rVV10", "program": "dft", "energy_above_hull_meV_per_atom": 21, "band_gap_eV": 1.34, "band_gap_with_spin_orbit_eV": 1.19, "magnetic_order": "none"}, "notes_on_the_results": {"notes": ["The remaining notes are on the crystal's structure and ground state.", "The crystal lies 21 meV per atom above another structure of this formula, one built by analogy with a form of K₂SnTe₃, in space group Cmce."]}, "run_times": {"this_property": ["HSE06 single point with band energies (12 atoms, 36 k-points, bands at 8 k-points): 41 s on 32 vCPUs (Intel Xeon).", "HSE06 single point with band energies (12 atoms, 8 k-points, bands at 3 k-points): 15 s on 16 vCPUs (Intel Xeon).", "HSE06+SOC single point with band energies (12 atoms, 8 k-points, bands at 3 k-points): 1.9 min on 32 vCPUs (Intel Xeon).", "Together these used 86 vCPU-minutes."]}}